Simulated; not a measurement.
{"formula": "Sc2Mo", "space_group": "P4/nmm", "property": "Bader charges", "method": {"name": "r²SCAN, with Bader's analysis of the density", "program": "our DFT code", "known_error": "In our tests on over 100 crystals, our DFT code's and VASP's mean charges of an element differed by 0.01 e in the median, and by about 0.3 e at most, in perchlorates, where our DFT code's match a calculation with all the electrons."}, "notes": ["Sites are numbered by element in the order of the structure's list, and are given only where an element's atoms differ by 0.05 e or more.", "A Bader charge is not an oxidation state: in a salt it's usually smaller, and in an alloy it also counts how the atoms share the space.", "Our own script averages the atoms' charges, and gives any maximum of the density on a bond between two like atoms of a non-metal or metalloid to those atoms.", "Electrons between the atoms, as in an electride, count as an atom's unless the density has a maximum there.", "The remaining notes are on the crystal's structure and ground state.", "r²SCAN can give a metal moments that are too large, or that the real one lacks, and can choose the wrong order."], "caution": "The crystal's structure or ground state is in some doubt; see the notes after the results.", "values": {"mean_charges_e": {"Sc": 0.71, "Mo": -1.1}, "charges_of_unlike_sites_e": {"Sc1": 0.27, "Sc2": 1.15}, "mean_basin_volumes_Å3": {"Sc": 18.7, "Mo": 24.1}, "electrons_outside_the_atoms_per_formula_unit": 0.32}, "structure": {"origin_choice": 2, "cell": {"a": 3.224, "c": 12.328}, "sites": [["Sc", "2c", 0.25, 0.25, 0.0914], ["Sc", "2c", 0.25, 0.25, 0.7002], ["Mo", "2c", 0.25, 0.25, 0.444]], "relaxed_in": "r²SCAN", "starting_structure": "a calculated one from the Alexandria database"}, "ground_state": {"method": "r²SCAN", "program": "our DFT code", "energy_above_hull_meV_per_atom": 45, "magnetic_order": "ferromagnetic", "kind_of_order_is_decided_in_this_method": false}, "notes_on_the_results": {"notes": ["The density has maxima away from the nuclei, whose 0.32 electrons per formula unit belong to no atom.", "The basins leave out 4% of the cell, where the density is under 0.001 electrons per bohr³ or belongs to no atom.", "The remaining notes are on the crystal's structure and ground state.", "The magnetic order is undecided, since the lowest states are too close to rank with confidence."]}, "run_times": {"this_property": ["Our DFT code, r²SCAN single point with Bader charges (6 atoms, 800 k-points, spin-polarised): 2.2 min on 4 vCPUs (Intel Xeon)."]}}